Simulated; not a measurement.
{"formula": "TbMn2", "space_group": "Cmcm", "property": "magnetic ground state among collinear orders", "method": {"name": "r²SCAN", "program": "our DFT code", "known_error": "On metals of V to Ni other than oxides and halides in our tests, it told rightly whether a magnet has a net moment or is an antiferromagnet in 82 of 96, made strong magnets' net moments 14% too large on average, and gave moments to 13 of 22 that have no magnetic order. Its competing phases and elements may have used one too. Put on one zero, their energies agreed within 0.13 meV per atom in nine of ten, but about one magnetic run in fifty ended in another state."}, "notes": ["The moments are spins alone, and a site's is that within a sphere whose radius is about 0.4 of its atom's shortest bond.", "A label such as Mn1 counts that element's sites, in the structure's order.", "The polarisation is averaged over about 0.1 eV.", "Moments that are too large can reverse the polarisation's sign, as they do in iron.", "Tb is calculated as trivalent, with its 4f electrons held in the core, so their moment and levels are left out. Its PAW file is pslibrary's, regenerated with an added f projector that was set by agreement with VASP.", "In our tests r²SCAN made most magnetic metals' net moments too large, a few by over half. A weak moment can be several times too large, and even a large one may not be real.", "r²SCAN's large moments on Mn made several metals' volumes over 5% too large in our tests."], "caution": "Some of these results are doubtful; see the notes after them.", "values": {"magnetic_order_without_4f_moments": "ferrimagnetic", "kind_of_order_is_decided_in_this_method": true, "net_moment_without_4f_moments_μB_per_formula_unit": 0.02, "magnetisation_without_4f_moments_T": 0.004, "site_moments_without_4f_moments_μB": {"Mn1": -3.75, "Mn2": -3.77, "Mn3": 3.76}, "spin_polarisation_at_fermi_level_percent_without_4f_moments": 11, "list_of_orders": [{"order": "the ground state's order (spins opposed in 2/3 of the Mn–Mn pairs at 2.75 Å, 2/3 at 4.77 Å and 2/3 at 6.92 Å)", "energy_meV_per_magnetic_atom": -270}, {"order": "spins opposed in 2/3 of the Mn–Mn pairs at 2.75 Å, 7/12 at 4.77 Å and 2/3 at 6.92 Å", "energy_meV_per_magnetic_atom": -261}, {"order": "spins opposed in 2/3 of the Mn–Mn pairs at 2.75 Å, 1/3 at 4.77 Å and all at 6.92 Å", "energy_meV_per_magnetic_atom": -240}, {"order": "spins opposed in half of the Mn–Mn pairs at 2.75 Å, half at 4.77 Å and 1/3 at 6.92 Å", "energy_meV_per_magnetic_atom": -196}, {"order": "parallel spins on Mn with Tb opposed", "energy_meV_per_magnetic_atom": 0}]}, "structure": {"cell": {"a": 5.555, "b": 9.447, "c": 8.986}, "sites": [["Tb", "8f", 0, 0.33, 0.0632], ["Mn", "4a", 0, 0, 0], ["Mn", "4c", 0, 0.8185, 0.25], ["Mn", "8g", 0.2475, 0.0712, 0.25]], "relaxed_in": "r²SCAN", "starting_structure": "a calculated one from the Materials Project"}, "ground_state": {"method": "r²SCAN", "program": "our DFT code", "energy_above_hull_meV_per_atom": 10}, "notes_on_the_results": {"notes": ["By their coarse meshes of k-points, the list's energies can be several meV off.", "The crystal's relaxation began in space group P6_3/mmc with 12 atoms in the primitive cell, and didn't keep that symmetry.", "The crystal lies 10 meV per atom above another structure of this formula, a measured one (COD 1539314) in space group Fd-3m.", "Its opposed Mn moments are equal, as in an antiferromagnet, and it counts as ferrimagnetic only because no symmetry relates their sites. Spins are opposed in all of the Mn1–Mn3 pairs at 2.72 Å and in all of the Mn2–Mn3 pairs at 2.73 Å.", "This is the lowest state found from 39 collinear starts. The list's distances and energies, per Mn, are from rougher runs with fewer k-points, on one structure from earlier in the search, far from the final one. With the two compared states relaxed and with the full k-points, this state lies 257 meV per Mn below the state whose large Mn spins are parallel. The list leaves out further states, from −188 up.", "By our own fit to the orders' energies, the Mn–Mn pairs at 2.75 Å favour opposed spins, yet this order has 1/3 of them parallel. So a non-collinear order, which this search leaves out, may be lower."]}}